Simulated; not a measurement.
{"formula": "KLiCeS3", "space_group": "P2_1/m", "property": "relaxed structure and formation energy", "method": {"name": "r²SCAN+rVV10", "program": "dft", "known_error": "On compounds with a large volume per atom in our tests, it missed measured formation enthalpies by 0.06 eV per atom and volumes by 1.7% on average. Its competing phases and elements may have used any of our builds. Put on one zero, their energies agreed within 0.13 meV per atom in nine of ten, but about one magnetic run in fifty ended in another state."}, "notes": ["A learned potential took the relaxation's first steps, and DFT finished it. No distortion of lower symmetry was looked for, except any that an order of spins or orbitals brings, so the crystal may be unstable against one.", "The hull is built from a list of measured and predicted phases of these elements, in the same method. Most of those were relaxed by a learned potential and then loosely by DFT, which in a few left the potential's cell as it was.", "A label such as S1 counts that element's sites, in the structure's order.", "The formation energy is relative to bcc K, bcc Li, fcc Ce and orthorhombic S₈.", "Our list of phases has no other structure of this formula, so none was compared.", "r²SCAN leaves the 4f electron of trivalent Ce at the Fermi level, which can make an insulator a metal. A partly filled 4f shell has several states in r²SCAN, and a calculation can end in one that is up to 0.1 eV per atom above the lowest.", "The gap in r²SCAN+rVV10 is typically 20 to 30% too narrow, by our tests."], "caution": "Some of these results are doubtful; see the notes after them.", "values": {"formation_energy_eV_per_atom": -1.791, "energy_above_hull_meV_per_atom": 40, "cohesive_energy_eV_per_atom": 4.48, "band_gap_eV": 1.31, "gap_is_direct": true, "least_direct_gap_eV": 1.31, "density_g_per_cm3": 3.07, "volume_Å3_per_atom": 25.49, "magnetic_order": "none", "dimensions_of_bonding": 3, "is_polar": false, "nearest_neighbours_Å": {"Li–S": 2.4, "Ce–S": 2.63, "K–S": 3.28}, "neighbours": {"K": "7 S at 3.28 to 3.42 Å", "Li": "4 S (1 at 2.40 and 3 at 2.41 Å) [LiS₄ tetrahedron, angles 104 to 117°]", "Ce": "6 S at 2.63 to 2.79 Å [CeS₆ octahedron, angles 82 to 99°]", "S1": "1 Li at 2.40 Å, 2 Ce at 2.72 Å and 3 K (1 at 3.29 and 2 at 3.42 Å)", "S2": "3 Ce (2 at 2.78 and 1 at 2.79 Å) and 2 K at 3.28 Å", "S3": "3 Li at 2.41 Å, 1 Ce at 2.63 Å and 2 K at 3.30 Å"}, "shortest_distances_of_other_pairs_Å": {"Li–Li": 2.77, "Li–Ce": 3.34, "K–Li": 3.46}, "lowest_mixture_of_other_formulas": [{"formula": "KCeS2", "space_group": "R-3m", "share_of_atoms": 0.333, "formation_energy_eV_per_atom": -2.144, "structure_is_from": "the Materials Project"}, {"formula": "Li2S", "space_group": "Fm-3m", "share_of_atoms": 0.25, "formation_energy_eV_per_atom": -1.511, "structure_is_from": "the Materials Project"}, {"formula": "KCe2S6", "space_group": "Immm", "share_of_atoms": 0.25, "formation_energy_eV_per_atom": -1.72, "structure_is_by_analogy": true}, {"formula": "K2CeS3", "space_group": "C2/m", "share_of_atoms": 0.167, "formation_energy_eV_per_atom": -1.848, "structure_is_from": "Alexandria"}], "energy_above_that_mixture_meV_per_atom": 40}, "structure": {"cell": {"a": 8.592, "b": 4.12, "c": 8.917, "beta": 104.28}, "sites": [["K", "2e", 0.2003, 0.25, 0.2479], ["Li", "2e", 0.08, 0.25, 0.591], ["Ce", "2e", 0.6788, 0.25, 0.1609], ["S", "2e", 0.1246, 0.25, 0.868], ["S", "2e", 0.5398, 0.25, 0.8433], ["S", "2e", 0.7985, 0.25, 0.4626]], "relaxed_in": "r²SCAN+rVV10", "before_relaxation": {"source": "a calculated one from the Alexandria database", "space_group": "P2_1/m", "cell": {"a": 8.798, "b": 4.155, "c": 9.043, "beta": 105.18}, "sites": [["K", "2e", 0.2017, 0.25, 0.2483], ["Li", "2e", 0.0807, 0.25, 0.5916], ["Ce", "2e", 0.6777, 0.25, 0.1607], ["S", "2e", 0.1312, 0.25, 0.8676], ["S", "2e", 0.5359, 0.25, 0.8448], ["S", "2e", 0.8014, 0.25, 0.4611]]}}, "notes_on_the_results": {"notes": ["Through its 4 S, Li shares edges with 2 Li and 2 Ce, and corners with 2 Li (Li–S–Li 117°) and 1 Ce. Through its 6 S, Ce shares edges with 2 Li and 4 Ce, and a corner with 1 Li. That count leaves out K.", "No moments survive from a start with parallel spins.", "The band gap is direct, at a point near k = (0.55, 0.09, −0.24). The conduction bands are as low at Γ, to within 0.01 eV. Here k is in the reciprocal axes of the conventional cell.", "Its Ce comes out tetravalent, with no moment, which is doubtful in a compound without N, O, F or Cl: in our tests Ce was trivalent in all 30 such compounds that had a gap and a measured structure, though most of their formulas ask for that. So the real crystal, if it exists, may have moments on Ce, and then a narrower gap or none, whatever the method's usual error."]}, "run_times": {"relaxation_and_ground_state": ["The learned potential PET-MAD, first guess at the structure, which DFT may not use (12 atoms): 11 s on 4 vCPUs (Intel Xeon).", "r²SCAN+rVV10 single point (12 atoms, 36 k-points, spin-polarised): 10 s on 4 vCPUs (AMD EPYC).", "r²SCAN+rVV10 single point (12 atoms, 144 k-points): 16 s on 16 vCPUs (Intel Xeon).", "r²SCAN+rVV10 relaxation (12 atoms, 36 k-points, 5 steps): 12 s on 16 vCPUs (Intel Xeon).", "r²SCAN+rVV10 single point with band energies (12 atoms, 36 k-points, bands at 73 k-points): 6 s on 16 vCPUs (AMD EPYC).", "r²SCAN+rVV10 single point with band energies, 3 runs (12 atoms, 36 k-points): from 6 s to 21 s (both of those: bands at 15 k-points) on 4 vCPUs, summing to 39 s.", "Together these used 13 vCPU-minutes."]}}